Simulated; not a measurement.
{"formula": "ScAlSi", "space_group": "Pnma", "property": "relaxed structure and formation energy", "method": {"name": "r²SCAN", "program": "dft", "known_error": "On alloys and other crystals with few anions or none in our tests, it missed measured formation enthalpies by 0.05 eV per atom and volumes by 1.5% on average. Its competing phases and elements may have used any of our builds. Put on one zero, their energies agreed within 0.13 meV per atom in nine of ten, but about one magnetic run in fifty ended in another state."}, "notes": ["A learned potential took the relaxation's first steps, and DFT finished it. No distortion of lower symmetry was looked for, except any that an order of spins or orbitals brings, so the crystal may be unstable against one.", "The hull is built from a list of measured and predicted phases of these elements, in the same method. Most of those were relaxed by a learned potential and then loosely by DFT, which in a few left the potential's cell as it was.", "In our tests the cohesive energies of 22 transition metals missed by 0.4 eV per atom on average, and a compound carries its elements' errors in proportion.", "The states at the Fermi level are averaged over about 0.1 eV.", "The formation energy is relative to hcp Sc (ferromagnetic in r²SCAN, unlike the real metal; the moments lower that metal by about 40 meV per Sc atom), fcc Al and diamond Si."], "structure": {"cell": {"a": 6.529, "b": 3.902, "c": 8.014}, "sites": [["Sc", "4c", 0.0228, 0.25, 0.1728], ["Al", "4c", 0.159, 0.25, 0.571], ["Si", "4c", 0.2716, 0.25, 0.8764]], "relaxed_in": "r²SCAN", "before_relaxation": {"source": "a calculated one from the Alexandria database", "space_group": "Pnma", "cell": {"a": 6.537, "b": 3.902, "c": 8.07}, "sites": [["Sc", "4c", 0.0229, 0.25, 0.1729], ["Al", "4c", 0.1594, 0.25, 0.5719], ["Si", "4c", 0.2706, 0.25, 0.8763]]}}, "values": {"formation_energy_eV_per_atom": -0.589, "energy_above_hull_meV_per_atom": 32, "cohesive_energy_eV_per_atom": 4.68, "band_gap_eV": 0.0, "states_at_fermi_level_per_eV_per_atom": 0.3, "unenhanced_sommerfeld_coefficient_mJ_per_K2_per_mol_of_atoms": 0.71, "density_g_per_cm3": 3.25, "volume_Å3_per_atom": 17.01, "magnetic_order": "none", "dimensions_of_bonding": 3, "is_polar": false, "nearest_neighbours_Å": {"Al–Si": 2.54, "Sc–Si": 2.77}, "neighbours": {"Sc": "5 Si (2 at 2.77 and 3 at 2.88 Å), 6 Al at 2.96 to 3.31 Å and 4 Sc (2 at 3.40 and 2 at 3.49 Å)", "Al": "4 Si (2 at 2.54 and 2 at 2.56 Å), 6 Sc at 2.96 to 3.31 Å and 2 Al at 3.07 Å [distorted cuboctahedron]", "Si": "4 Al (2 at 2.54 and 2 at 2.56 Å) and 5 Sc (2 at 2.77 and 3 at 2.88 Å)"}, "shortest_distances_of_other_pairs_Å": {"Si–Si": 3.84}, "lowest_mixture_of_other_formulas": [{"formula": "Sc2Al3Si2", "space_group": "C2/m", "share_of_atoms": 0.583, "formation_energy_eV_per_atom": -0.537, "structure_is_by_analogy": true}, {"formula": "Sc2AlSi2", "space_group": "P4/mbm", "share_of_atoms": 0.417, "formation_energy_eV_per_atom": -0.739, "structure_is_from": "the Materials Project"}], "energy_above_that_mixture_meV_per_atom": 32}, "notes_on_the_results": {"notes": ["Another structure of this formula, one built by analogy with a form of ScAlGe, in space group Cmcm, lies 21 meV per atom below the crystal. That structure has a formation energy of −0.610 eV per atom and 17.2 Å³ per atom, and is listed with 6 atoms in its primitive cell. On its own mesh of k-points, that structure's gap is zero in r²SCAN.", "No lower state came from starting with parallel spins."]}, "run_times": {"relaxation_and_ground_state": ["The learned potential PET-MAD, first guess at the structure, which DFT may not use (12 atoms): 18 s on 4 vCPUs (Intel Xeon).", "r²SCAN single point, 5 runs (12 atoms): from 10 s (54 k-points, spin-polarised) to 19 s (420 k-points) on 4 vCPUs (AMD EPYC), summing to 69 s.", "r²SCAN relaxation (12 atoms, 200 k-points, 5 steps): 7 s on 16 vCPUs (AMD EPYC).", "r²SCAN single point with band energies (12 atoms, 250 k-points, bands at 204 k-points): 8 s on 16 vCPUs (AMD EPYC).", "Together these used 9.8 vCPU-minutes."]}}